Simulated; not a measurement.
{"film": "amorphous Si₂N₂O", "guest": "In", "method": "Plane-wave PAW DFT in our DFT code, at Γ, in fixed periodic cells with one added atom of the guest. Many starts were proposed by a learned potential, and r²SCAN found every structure here, with a cutoff of 330 eV, coarse grids and a held total spin. Energies are single points at those structures, with a free spin and the program's search for lower electronic states, in r²SCAN, r²SCAN+rVV10 and PBEsol at 570 eV, and in HSE06 and DD-PBE0 at 510 eV. (The cutoffs are smooth, and the program's warnings quote their upper ends, 10% higher.) Another method may prefer another site, spin or path than r²SCAN's. DD-PBE0 is PBE0 with 1/ε∞ of exact exchange, here 0.3. A full shell with a wide gap was tested for a magnetic state only in r²SCAN. There is no spin–orbit coupling, and no thermal or zero-point term. A cell's highest filled and lowest empty Kohn–Sham levels are given where they lie at the guest, shifted for its images, which can put them outside the gap.", "cells": "The film is modelled by 6 periodic cells, with no surface, which were chosen from 32 for a low energy, a wide gap and few dangling bonds. First the learned potential PET-MAD-S 1.6 quenched 1 from the melt at a median rate of about 60 K/ps, with springs to keep hot anions from pairing; learned NEP potentials quenched 5 from the melt at a median rate of about 4 K/ps and a chosen density, with springs against gas molecules, and the learned PET-MAD-S 1.6 annealed those. r²SCAN, in an earlier build of our DFT code, then aged each by keeping whichever of over 100 local disturbances lowered it, and r²SCAN+rVV10 relaxed it to zero stress. This record uses 3 of them.", "check_against_measurements": "We found no measured energy of solution or charge level to check these against. Ten ions' bonds in silica, two silicate glasses and As₂Se₃ were a mean of 3.7% from those in X-ray absorption, and mostly too long, which missed our mark of 3%. The measured ions have compensating charges nearby, which these lack, and six are in a glass of another composition.", "known_errors": "Cells scatter by a median 0.14 eV, and in 10 trials another seed's first search moved the stablest energy by a mean of 0.15 eV (each about 6% of a typical one), and at worst by 0.65 eV. In cells four times as large, 9 energies at charge +1 moved by a mean of 0.02 eV (about 1%), 16 at +2 by 0.10 eV (2%), and 10 at higher charges by 0.25 eV (5%), and at worst by 0.53 eV. About a tenth of charged sites have a potential that is centred away from the guest, and can be further off. VASP's r²SCAN, at the same structures, differed from 21 energies of solution by a mean of 0.04 eV (1.5%). A search twice as hard found a site over 0.1 eV lower for 16 of 81 charges, and ended that much higher for 3. Real films have rarer and deeper sites, and other defects, than a few small cells do, and their density may differ.", "film_alone": {"atoms_in_a_cell": {"N": 44, "O": 22, "Si": 44}, "density_g_per_cm3": 2.84, "r²SCAN_permittivity_at_Γ_as_a_median_of_three_cells": {"static": 6.3, "optical": 3.3}, "gap_at_Γ_eV": {"r²SCAN": 3.74, "r²SCAN+rVV10": 3.68, "PBEsol": 3.19, "HSE06": 4.68, "DD-PBE0": 5.89}, "flaws_summed_over_these_cells": {"O with 3 bonds": 1, "Si with 5 bonds": 1, "N with 4 bonds": 1, "N with 2 bonds": 1}}, "definitions": "An energy of solution is that of moving one atom from its own crystal (tetragonal In, relaxed in each semilocal method on a dense mesh), or from the vacuum, to the lowest site found in a cell. Any electrons go to or from the middle of that method's gap. A real contact sets another Fermi level, and each eV higher adds the charge × 1 eV, so a negative energy needn't mean that the metal dissolves. A charge is the whole cell's, and needn't be the guest's oxidation state. Its images are corrected by Kumagai and Oba's scheme. Charges from 0 to +3 were tried. A learned potential relaxed over 100 starts in a cell, in its voids and its bonds, and at each charge r²SCAN relaxed the lowest few and some others. In cell 3 r²SCAN also started from low sites found there for Ga. In cell 1 r²SCAN also started from low sites found there for La. The guest replaces no atom, so a slow reaction with the film could end lower. A charge has values only if r²SCAN leaves no loose electron, hole or spin in the film in at least half of the cells, though the film's own bonds may take up or give a pair of electrons. A level under 0 or over the gap lies in a band. Two of the film's atoms count as bonded up to 0.33 Å over their covalent radii's sum, unless both are Si, Ge, B or P and they share two or more N, O or C neighbours. A bond is listed as broken or made only if their distance also changes by over 0.5 Å, and a metal's contacts with metals, Si or Ge aren't listed.", "stablest_charge_at_mid-gap": {"r²SCAN": "+1", "r²SCAN+rVV10": "+1", "PBEsol": "+1", "HSE06": "+1", "DD-PBE0": "+1"}, "its_mean_energy_of_solution_eV": {"from_its_crystal": {"r²SCAN": 1.25, "r²SCAN+rVV10": 1.02, "PBEsol": 1.19}, "from_the_free_atom": {"r²SCAN": -1.15, "r²SCAN+rVV10": -1.63, "PBEsol": -1.53, "HSE06": -1.0, "DD-PBE0": -1.07}}, "references'_moments_μB": {"the_free_atom": 1.0}, "mean_charge_levels_over_the_valence_edge_eV": {"r²SCAN": {"+3/+2": -0.42, "+2/+1": -0.03, "+1/0": 2.42}, "r²SCAN+rVV10": {"+3/+2": -0.44, "+2/+1": -0.02, "+1/0": 2.39}, "PBEsol": {"+3/+2": -0.53, "+2/+1": -0.19, "+1/0": 2.18}, "HSE06": {"+3/+2": 0.26, "+2/+1": 0.52, "+1/0": 3.18}, "DD-PBE0": {"+3/+2": 0.91, "+2/+1": 1.17, "+1/0": 3.86}}, "methods_agree_on": {"the_stablest_charge": true, "the_sign_from_its_crystal": true, "the_sign_from_the_free_atom": true}, "by_charge": {"0": {"mean_from_its_crystal_eV": {"r²SCAN": 1.8, "r²SCAN+rVV10": 1.57, "PBEsol": 1.78}, "mean_from_the_free_atom_eV": {"r²SCAN": -0.59, "r²SCAN+rVV10": -1.08, "PBEsol": -0.95, "HSE06": -0.17, "DD-PBE0": -0.15}, "r²SCAN_lowest_sites": {"cell 1": {"from_its_crystal_eV": 1.91, "film's_bonds_changed": "none", "neighbours_Å": "O 2.46", "guest's_Bader_charge_e": 0.71, "cell's_moment_μB": 1.0, "guest's_Hirshfeld_moment_μB": 0.25, "atoms_within_3.6_Å_of_the_guest_xyz": "O -1.73 1.68 0.47; O 0.35 -2.00 -1.99; Si -0.65 2.14 1.76; O -0.27 2.50 -1.51; O -1.13 -2.29 1.51; N 2.00 2.60 -0.07; Si 0.47 3.35 -0.30; N -3.40 -0.27 0.47; Si 3.11 1.40 0.49; N 3.38 0.29 -0.81; N -2.38 -2.37 -0.98; O 0.60 1.95 2.86; O 2.93 0.59 1.86"}, "cell 2": {"from_its_crystal_eV": 1.38, "film's_bonds_changed": {"broken": {"Si–O": 1}}, "neighbours_Å": "O 2.31, O 2.50, N 2.73", "guest's_Bader_charge_e": 0.85, "cell's_moment_μB": 1.0, "atoms_within_3.6_Å_of_the_guest_xyz": "O 0.92 -0.43 -2.08; O 0.77 -2.09 1.15; N -1.16 2.45 -0.27; N -2.86 0.01 -1.16; O 2.13 2.19 0.58; Si -2.66 1.65 -0.75; Si 2.43 -1.98 0.93; N 3.08 -1.23 -0.44; N 0.32 2.32 2.41; Si -0.89 2.97 1.36; N -2.68 -1.42 1.66; Si 2.81 -0.47 -1.99; N 2.73 1.31 -1.86"}, "cell 3": {"from_its_crystal_eV": 2.11, "film's_bonds_changed": {"broken": {"Si–N": 2}, "made": {"Si–N": 2}}, "neighbours_Å": "Si 2.81", "guest's_Bader_charge_e": 0.57, "cell's_moment_μB": 1.0, "guest's_Hirshfeld_moment_μB": 0.33, "highest_filled_level": {"over_the_film's_valence_edge_eV": 0.94, "share_on_the_guest": 0.33}, "lowest_empty_level": {"over_the_film's_valence_edge_eV": 2.33, "share_on_the_guest": 0.34}, "atoms_within_3.6_Å_of_the_guest_xyz": "O 1.22 -1.72 -1.69; N 2.06 0.92 -1.57; Si 2.36 -0.64 1.38; N -1.77 2.28 0.01; Si 1.64 -0.41 -2.58; N -1.70 -2.62 0.21; N 1.61 0.25 2.78; N -0.90 -1.21 2.92; O 2.98 -1.73 0.26; O -1.33 -1.97 -2.54; Si -1.50 2.64 1.72; Si -1.81 -2.34 1.94; Si 2.19 -2.69 -0.74; N 0.09 2.71 2.29"}}}, "+1": {"mean_from_its_crystal_eV": {"r²SCAN": 1.25, "r²SCAN+rVV10": 1.02, "PBEsol": 1.19}, "mean_from_the_free_atom_eV": {"r²SCAN": -1.15, "r²SCAN+rVV10": -1.63, "PBEsol": -1.53, "HSE06": -1.0, "DD-PBE0": -1.07}, "r²SCAN_lowest_sites": {"cell 1": {"from_its_crystal_eV": 0.97, "charge_correction_in_that_eV": 0.28, "film's_bonds_changed": "none", "neighbours_Å": "O 2.56, O 2.60, O 2.61", "guest's_Bader_charge_e": 0.88, "cell's_moment_μB": 0, "atoms_within_3.6_Å_of_the_guest_xyz": "O -1.64 1.91 0.48; O 0.21 -1.54 -2.08; O -1.23 -1.87 1.33; Si -0.95 2.69 1.76; N -2.50 -1.93 -1.13; O 0.36 2.16 2.57; O -0.45 2.95 -1.63; N 3.20 0.72 -0.97; O 2.79 1.02 1.72; Si 1.52 -2.50 -1.80; N 1.44 -3.15 -0.24; Si 2.95 1.82 0.34; N -3.49 0.16 0.31; N 1.81 3.02 -0.18; Si -1.27 -2.17 -2.48; N 1.19 -2.08 2.63"}, "cell 2": {"from_its_crystal_eV": 0.9, "charge_correction_in_that_eV": 0.28, "film's_bonds_changed": "none", "neighbours_Å": "O 2.35, O 2.46", "guest's_Bader_charge_e": 0.86, "cell's_moment_μB": 0, "highest_filled_level": {"over_the_film's_valence_edge_eV": 0.06, "share_on_the_guest": 0.48}, "atoms_within_3.6_Å_of_the_guest_xyz": "O 0.93 -0.43 -2.11; O 0.78 -2.09 1.06; N -1.13 2.47 -0.33; N -2.82 0.00 -1.22; O 2.16 2.12 0.61; Si -2.62 1.65 -0.82; Si 2.44 -1.97 0.85; N 0.32 2.35 2.37; N 3.09 -1.19 -0.51; Si -0.86 3.00 1.30; N -2.65 -1.42 1.59; Si 2.80 -0.42 -2.04; N 2.69 1.41 -1.90"}, "cell 3": {"from_its_crystal_eV": 1.88, "charge_correction_in_that_eV": 0.28, "film's_bonds_changed": "none", "neighbours_Å": "N 2.56", "guest's_Bader_charge_e": 0.81, "cell's_moment_μB": 0, "lowest_empty_level": {"over_the_film's_valence_edge_eV": 2.26, "share_on_the_guest": 0.47}, "atoms_within_3.6_Å_of_the_guest_xyz": "N -0.61 2.48 0.19; N -1.05 -2.68 0.47; O 2.71 -1.22 0.40; O 1.79 -1.81 -1.72; O -0.68 -2.03 -2.26; Si -1.69 -2.53 -1.09; N 2.79 0.90 -1.38; Si 2.30 -0.41 -2.37; N -1.55 1.35 2.65; N -0.12 -1.29 3.11; Si -2.26 2.45 -0.54; Si -0.72 2.65 1.97; Si -1.12 -2.41 2.21; N -2.94 1.21 -1.51; Si 0.72 3.50 -0.43"}}}, "+2": {"mean_from_its_crystal_eV": {"r²SCAN": 3.15, "r²SCAN+rVV10": 2.87, "PBEsol": 2.98}, "mean_from_the_free_atom_eV": {"r²SCAN": 0.75, "r²SCAN+rVV10": 0.23, "PBEsol": 0.26, "HSE06": 0.81, "DD-PBE0": 0.71}, "r²SCAN_lowest_sites": {"cell 1": {"from_its_crystal_eV": 2.98, "charge_correction_in_that_eV": 0.94, "film's_bonds_changed": {"broken": {"Si–N": 1, "Si–O": 1}, "made": {"Si–O": 2}}, "neighbours_Å": "N 2.22, O 2.23, O 2.54, O 2.61", "guest's_Bader_charge_e": 1.38, "cell's_moment_μB": 1.0, "guest's_Hirshfeld_moment_μB": 0.55, "highest_filled_level": {"over_the_film's_valence_edge_eV": -0.69, "share_on_the_guest": 0.46}, "lowest_empty_level": {"over_the_film's_valence_edge_eV": 0.44, "share_on_the_guest": 0.51}, "atoms_within_3.6_Å_of_the_guest_xyz": "N 1.16 1.51 1.13; O -0.61 2.08 -0.50; O -1.70 0.98 1.61; O 0.20 -2.47 -0.84; O 1.77 0.37 -2.18; Si 0.20 2.86 0.75; N 3.15 -0.22 0.25; Si 2.66 0.84 1.54; N -3.11 -0.68 -1.31; Si -0.90 1.72 2.88; Si 3.23 0.47 -1.33; Si -1.29 -3.09 -1.24"}, "cell 2": {"from_its_crystal_eV": 2.63, "charge_correction_in_that_eV": 1.06, "film's_bonds_changed": {"broken": {"Si–O": 1}}, "neighbours_Å": "O 2.05, O 2.39, N 2.60, N 2.68", "guest's_Bader_charge_e": 1.37, "cell's_moment_μB": 1.0, "guest's_Hirshfeld_moment_μB": 0.51, "highest_filled_level": {"over_the_film's_valence_edge_eV": -0.74, "share_on_the_guest": 0.44}, "lowest_empty_level": {"over_the_film's_valence_edge_eV": 0.29, "share_on_the_guest": 0.48}, "atoms_within_3.6_Å_of_the_guest_xyz": "O 0.74 -0.23 -1.90; O 0.94 -1.83 1.22; N -0.84 2.46 -0.06; N -2.52 0.11 -0.91; Si -2.41 1.79 -0.53; N -2.36 -1.28 1.86; Si 2.65 -1.80 1.11; O 2.36 2.26 0.91; Si -3.29 -0.79 0.45; Si 1.06 -1.39 -2.97; Si -0.62 3.08 1.58; N 3.38 -1.01 -0.22"}, "cell 3": {"from_its_crystal_eV": 3.85, "charge_correction_in_that_eV": 0.98, "film's_bonds_changed": {"broken": {"Si–N": 2}, "made": {"Si–N": 2}}, "neighbours_Å": "N 2.18, N 2.36, N 2.39, N 2.69", "guest's_Bader_charge_e": 1.22, "cell's_moment_μB": 1.0, "guest's_Hirshfeld_moment_μB": 0.47, "highest_filled_level": {"over_the_film's_valence_edge_eV": -0.72, "share_on_the_guest": 0.43}, "lowest_empty_level": {"over_the_film's_valence_edge_eV": 0.34, "share_on_the_guest": 0.44}, "atoms_within_3.6_Å_of_the_guest_xyz": "N 0.90 1.93 -0.46; N -0.85 0.86 2.03; N 1.13 -0.94 -1.89; N -2.64 0.40 -0.25; N 0.61 -1.60 2.37; Si -2.48 0.78 1.48; N -0.94 1.22 -2.68; Si 2.77 -0.91 -1.13; Si -2.24 1.63 -1.46; Si 2.56 1.86 -0.14; Si 0.41 0.15 -3.16; Si -0.08 -0.24 3.18; N 2.83 -1.42 0.59; Si 1.61 -2.54 1.28; Si 0.02 3.28 0.04; O 2.71 1.32 1.43; O 1.25 -3.19 -0.16; N -1.64 3.01 -0.48; N 3.19 0.76 -1.40"}}}, "+3": {"mean_from_its_crystal_eV": {"r²SCAN": 5.44, "r²SCAN+rVV10": 5.15, "PBEsol": 5.11}, "mean_from_the_free_atom_eV": {"r²SCAN": 3.04, "r²SCAN+rVV10": 2.5, "PBEsol": 2.38, "HSE06": 2.89, "DD-PBE0": 2.74}, "r²SCAN_lowest_sites": {"cell 1": {"from_its_crystal_eV": 5.52, "charge_correction_in_that_eV": 2.2, "film's_bonds_changed": {"broken": {"Si–N": 1, "Si–O": 1}, "made": {"Si–O": 2}}, "neighbours_Å": "N 2.13, O 2.22, O 2.27, O 2.31, N 2.71", "guest's_Bader_charge_e": 1.89, "cell's_moment_μB": 0, "lowest_empty_level": {"over_the_film's_valence_edge_eV": -0.36, "share_on_the_guest": 0.47}, "atoms_within_3.6_Å_of_the_guest_xyz": "N 0.70 1.45 1.40; O 1.27 0.34 -1.79; O -1.05 2.00 -0.22; O -0.27 -2.26 -0.38; N 2.64 -0.22 0.57; Si 2.22 0.85 1.89; Si -0.30 2.83 1.06; Si 2.84 0.49 -0.99; O -2.17 1.00 1.94; Si 1.03 -3.42 -0.22; N 2.44 -2.58 -0.54; Si -1.77 -3.02 -0.86"}, "cell 2": {"from_its_crystal_eV": 4.72, "charge_correction_in_that_eV": 2.24, "film's_bonds_changed": {"broken": {"Si–O": 1}}, "neighbours_Å": "O 2.04, O 2.20, N 2.40, N 2.53, N 2.66", "guest's_Bader_charge_e": 1.87, "cell's_moment_μB": 0, "lowest_empty_level": {"over_the_film's_valence_edge_eV": 0.22, "share_on_the_guest": 0.41}, "atoms_within_3.6_Å_of_the_guest_xyz": "O 1.11 0.98 -1.41; O 1.53 -0.39 1.53; N -1.78 1.51 -0.55; N -2.36 -0.89 0.19; N -0.37 -2.19 1.47; O 1.62 -1.42 -1.71; N -1.66 0.17 2.19; Si -2.67 0.75 0.85; Si -1.98 -1.58 1.70; Si 1.66 0.01 -2.59; Si 0.74 -1.50 2.72; Si -2.32 1.24 -2.25"}, "cell 3": {"from_its_crystal_eV": 6.09, "charge_correction_in_that_eV": 2.34, "film's_bonds_changed": {"broken": {"Si–N": 1}, "made": {"Si–O": 1}}, "neighbours_Å": "N 2.07, N 2.09, N 2.15, N 2.46", "guest's_Bader_charge_e": 1.69, "cell's_moment_μB": 0, "highest_filled_level": {"over_the_film's_valence_edge_eV": -2.67, "share_on_the_guest": 0.01}, "lowest_empty_level": {"over_the_film's_valence_edge_eV": 0.49, "share_on_the_guest": 0.33}, "atoms_within_3.6_Å_of_the_guest_xyz": "N -2.04 -0.25 -0.22; N 0.73 -1.92 -0.37; N 0.16 1.15 1.81; N 1.03 2.14 -0.66; Si -0.59 2.36 -1.44; O -0.84 -2.04 1.81; Si 0.62 -2.47 1.28; Si -2.20 -0.33 -1.89; O -1.52 2.49 -0.11; Si 1.00 2.51 1.13; N -1.31 1.11 -2.40; Si 0.08 -2.44 -1.84; Si 0.79 -0.03 2.99; N 1.56 -1.49 2.38; Si -3.21 0.04 0.96; N -1.48 -1.87 -2.38; Si -1.37 1.41 2.92"}}}}, "doubts": ["Some of these results are doubtful; see the notes after them."], "notes_on_the_results": {"doubts": ["At charge 0 in cell 2, in r²SCAN, r²SCAN+rVV10, PBEsol, HSE06 and DD-PBE0, much of the spin lies in the film, away from the guest.", "At charge 0 in cell 2, the guest binds to or undoes a flaw of the cell's own (O with 3 bonds), which may hold some of the charge, and may be rarer in a real film.", "At charge 0 in cell 3, the guest binds to or undoes a flaw of the cell's own (N with 2 bonds), which may hold some of the charge, and may be rarer in a real film.", "At charge +2 in cell 2, the guest binds to or undoes a flaw of the cell's own (Si with 5 bonds), which may hold some of the charge, and may be rarer in a real film.", "At charge +2 in cell 3, the guest binds to or undoes a flaw of the cell's own (N with 2 bonds), which may hold some of the charge, and may be rarer in a real film.", "At charge +2, the cells' sites rank quite differently in PBEsol than in r²SCAN, so the mean there is probably too high, and its levels unsure.", "At charge +3 in cell 2, the guest binds to or undoes a flaw of the cell's own (Si with 5 bonds), which may hold some of the charge, and may be rarer in a real film.", "At charge +3 in cell 3, the guest binds to or undoes a flaw of the cell's own (N with 2 bonds), which may hold some of the charge, and may be rarer in a real film."]}, "run_times": ["the guest's starting places, by geometry alone, 3 runs: 10 s each on 4 vCPUs (AMD EPYC).", "relaxations with a learned potential, and not DFT, 24 runs (111 atoms): 5 to 29 s each on one shared H100.", "relaxations at each charge, in r²SCAN at the searches' cutoff, in our DFT code, 3 runs (111 atoms): 1,232 to 2,610 s each on 8 vCPUs (AMD EPYC 9755, Intel Xeon).", "relaxations at each charge, in r²SCAN at the searches' cutoff, in our DFT code, 8 runs (111 atoms): 51 to 326 s each on 4 vCPUs (AMD EPYC 9755).", "single points in r²SCAN, then r²SCAN+rVV10, then PBEsol, with the search for lower states, in our DFT code, 15 runs (110 to 111 atoms): 52 to 626 s each on 8 vCPUs (AMD EPYC, Intel Xeon).", "single points in HSE06, then DD-PBE0, with the search for lower states, in our DFT code, 3 runs (110 atoms): 12 to 15 s each on one H200.", "relaxations of the film with the guest taken out, in r²SCAN at the searches' cutoff, in our DFT code, 3 runs (110 atoms): 533 to 769 s each on 4 vCPUs (Intel Xeon).", "single points in r²SCAN, with the search for lower states, in our DFT code, 2 runs (110 atoms): 179 to 211 s each on 8 vCPUs (Intel Xeon).", "single points in HSE06, then DD-PBE0, with the search for lower states, in our DFT code, 12 runs (111 atoms): 14 to 42 s each on one H100.", "the free atom in r²SCAN, in our DFT code (1 atoms): 252 s on 8 vCPUs (AMD EPYC).", "the free atom in r²SCAN+rVV10, in our DFT code (1 atoms): 210 s on 8 vCPUs (AMD EPYC).", "the free atom in PBEsol, in our DFT code (1 atoms): 164 s on 8 vCPUs (AMD EPYC).", "the free atom in HSE06, in our DFT code (1 atoms): 143 s on 8 vCPUs (AMD EPYC).", "the free atom in DD-PBE0, in our DFT code (1 atoms): 155 s on 8 vCPUs (AMD EPYC).", "the guest's own crystal, relaxed in r²SCAN, in our DFT code (1 atoms): 46 s on 8 vCPUs (AMD EPYC).", "the guest's own crystal, relaxed in r²SCAN+rVV10, in our DFT code (1 atoms): 32 s on 8 vCPUs (AMD EPYC).", "the guest's own crystal, relaxed in PBEsol, in our DFT code (1 atoms): 26 s on 8 vCPUs (AMD EPYC)."]}